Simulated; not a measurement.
{"property": "core-level binding energies and their shifts (XPS)", "surface": "bare β-Si₃N₄(0001)", "species": "HfCp(NMe2)3 ((cyclopentadienyl)tris(dimethylamido)hafnium), adsorbed whole. Its Hf is bonded to 3 N of the surface; 3 of its N are each bonded to 1 Si of the surface. Within the adsorbate 4 Hf–C bonds opened.", "structure_from": "r²SCAN+rVV10 in our DFT code relaxed it, after a search with a learned potential. It's the lowest structure found in which the adsorbate stays whole, and its reactions, which may lead lower, weren't searched for. In that functional it lies at -7.59 eV from the clean slab and the free adsorbate.", "series": ["Core levels after adsorption of compounds of Hf on bare β-Si₃N₄(0001), changing the ligands", "Core levels after adsorption of HfCp(NMe2)3 on β-Si₃N₄(0001), changing how the surface is ended"], "slab": "The slab was cut from the bulk crystal, with five atomic planes. Its lowest layers are held at the bulk's places, and their cut bonds are capped with H. Its top was annealed with the learned potential PET-MAD-S 1.6, and r²SCAN+rVV10 then chose among several forms. Here its cell has 45 Si, 63 N, 41 H, Hf and 11 C in all, on 1.50 nm², which makes 0.67 of the added species per nm². This is the cleaved face, whose threefold Si and twofold N atoms have states in the gap. The crystal's own narrow channels run straight through the slab, to its held back. The clean face is metastable, as a rearranged form of a slab of 123 atoms lies about 1.5 eV lower in r²SCAN+rVV10.", "definition": "A binding energy is the energy that takes one electron out of that atom's core shell, with the other electrons relaxed and the nuclei held, as in the main line of an X-ray photoelectron spectrum (XPS). It counts from the clean face's vacuum level, with the substrate's own lines held where they are on the clean face, as spectra are aligned in practice. A measured spectrum counts from the sample's Fermi level, and so lies several eV lower, so it's the distances between the lines here, the substrate's included, that compare with one. A shift is this line less the other, so that a positive one is a higher binding energy. Its initial-state part is the change in the depth of the shell's Kohn–Sham level without a hole, and its final-state part is the rest, which is negative where the hole is better screened. Satellites, multiplets and vibrations are left out.", "method": "Plane-wave PAW DFT in VASP 6.6.1, in r²SCAN, HSE06 and PBEsol, all on that one structure, with a cutoff of 450 eV, real-space projectors, Gaussian smearing of 0.05 eV, the Γ point, and the Coulomb kernel cut off across the vacuum. The PAW files are Si_GW, N_GW, H, Hf_sv_GW and C. Each energy is the difference of two self-consistent total energies, with and without the hole (ΔSCF). The hole is spherical and has no spin, and the rest of the core is frozen. The runs have no spin. The electron leaves the slab. Our own classical correction turns the thin slab, with a hole in every cell, into a thick solid with one hole. It treats the hole as a charge in a layered dielectric (after Komsa and Pasquarello, Phys. Rev. Lett. 110, 095505, 2013), whose permittivity is the slab's own answer to a field in r²SCAN. With a hole the bands' fillings are held, with few or no empty bands, so VASP's warnings of too few bands and of their order are expected. The energy is minimised until a step gains under 3 meV, or for at most 16 steps (twice, if those still gain over 30), in PBEsol from the ground state's orbitals, and then in each other functional from the last one's. That aims at the state which grows out of the ground state, though where the hole pulls an empty level down, electrons can drift into it. Charges are Bader's, from critic2, and count the hole's own. They're only a rough guide to a shift, since a hole makes its atom's basin swell, and the border between two atoms of one element moves easily. So a species' gain of Bader electrons overstates what the hole draws from the slab, most of all where its atom is bonded to the surface. A bond here is a distance within about 0.4 Å of the sum of two covalent radii.", "scale": "The calculation gives only differences, so each functional is made to match one measured line of each element, which no shift depends on: Hf 4f7/2 at 14.2 eV from the Fermi level in hafnium (as given by the X-Ray Data Booklet), with HSE06 made to match r²SCAN on HfCl4 gas instead; N 1s at 405.52 eV in NH3 gas (as given by Jana and Herbert, 2023); C 1s at 290.84 eV in CH4 gas (as given by Wang and Chong, 2025); Si 2p3/2 at 107.1 eV in SiH4 gas (our estimate from the 107.3 eV that Ozaki et al., 2016 give for Si 2p, which we take for the doublet's centre). ", "known_errors": "Our lab check was on OH, water and small molecules on oxides, half of them on TiO₂. r²SCAN missed 14 measured shifts between two lines of one element in one sample by 0.30 eV on average, or 11% of their mean size (HSE06 by 0.31 eV and PBEsol by 0.29 eV), and by 1.1 at most, and had the right sign in 14 of the 14 of 0.2 eV or more. It missed 4 distances between lines of unlike elements by 0.34 eV on average, or 0.16% (HSE06 by 0.26 eV and PBEsol by 0.53 eV), and by 0.5 at most. That met our own marks. It had no case like this one, with such a species on this sort of substrate, so these values' errors may be larger. A transition metal's own line in a compound is less sure: r²SCAN missed 6 measured shifts of Ti, Cr, Fe and Co between gases by 0.45 eV on average, or 18% (HSE06 by 0.30 eV). The scale of Hf is set in a metallic crystal, and carries over to other materials less well. On such scales r²SCAN's binding energies of gases were off from measurements by -0.1 to +0.1 eV for Sn, -1.2 to -0.3 eV for Ti, -1.1 to -0.3 eV for Cr, +0.3 to +0.4 eV for Fe and +0.2 to +0.9 eV for Co (at most 0.3%), and no other element was tested. A distance between such a line and another element's has that error too, and shifts between like compounds should be surer. On the molecules by which we chose the PAW files, r²SCAN's shifts differed on average from those of all-electron PySCF, whose whole core relaxes, by 0.04 eV for Hf (2%; 3 molecules; 0.25 eV in the final-state part alone), 0.04 eV for N (1%; 8 molecules; 0.02 eV in the final-state part alone), 0.05 eV for C (1%; 10 molecules; 0.03 eV in the final-state part alone) and 0.18 eV for Si (7%; 6 molecules; 0.11 eV in the final-state part alone). In tests on a few insulators and semiconductors, a line moved by 0.03 eV on average and 0.16 at most with the holes twice as far apart, at the same coverage (21 holes, in PBEsol); by 0.03 eV on average and 0.10 at most with a thicker slab (9 holes, in PBEsol); by 0.01 eV on average and 0.08 at most with a finer k-mesh (15 holes, in PBEsol); by 0.03 eV on average and 0.13 at most with a cutoff of 600 eV and exact projectors (9 holes, in r²SCAN). Between our thin slabs of one compound, the distance of the substrate's own lines from each other varies by up to about 0.4 eV (0.7 in SrTiO₃). No shift of a surface species from a free molecule was checked against measurements, and such a one also has the error of the face's vacuum level. The lines are for this coverage, and include the field of the species in the other cells. In three PBEsol tests outside metals, a quarter of the coverage moved a line by 0.14 to 0.37 eV, or 14 to 27% of the species' change to the vacuum level. A line also depends on its structure: bonds 0.02 Å shorter moved one molecule's Hf 4f by 0.22 eV.", "doubts_on_the_structure": ["It counts as whole, but has 4 Hf–C and 1 Hf–N bonds stretched by over 18%, and so has gone part of the way to a reaction."], "substrate": {"about": "Its own lines are of a hole on one atom near the clean slab's middle, which is only 3 Å under its outermost atoms, moved by their initial-state shifts to the mean of that element's atoms there.", "binding_energy_eV": {"Si 2p3/2": {"r²SCAN": 106.81, "HSE06": 106.81, "PBEsol": 106.73}, "N 1s": {"r²SCAN": 402.64, "HSE06": 402.66, "PBEsol": 402.81}}, "standard_deviation_of_those_atoms'_levels_in_r²SCAN_eV": {"Si": 0.15, "N": 0.25}, "electronic_permittivity_in_the_slab's_middle_in_r²SCAN": 4.2, "change_of_the_vacuum_level_from_the_clean_face's_in_r²SCAN_eV": -0.62}, "lines": [{"line": "Hf 4f7/2", "atom": "Hf1", "which_is": "Hf in HfCp(NMe2)3, bonded to 3 N and C, and to 3 N of the surface", "atoms_like_it_with_itself": 1, "bond_lengths_ang": {"N": [2.34, 2.38, 2.44], "C": [2.5], "surface N": [2.28, 2.29, 2.36]}, "height_over_the_clean_face's_outermost_heavy_atom_ang": 1.0, "doubt": "Its energy was slow to settle, probably as electrons drifted into a level that the hole pulls down. So every functional's value may include some or all of that transfer, and a measured line may be split, or lie higher. ", "binding_energy_eV": {"r²SCAN": 22.22, "HSE06": 22.24, "PBEsol": 21.89}, "shifts": [{"from": "free HfCp(NMe2)3's Hf bonded to 3 N and 5 C", "eV": {"r²SCAN": 1.78, "HSE06": 1.85, "PBEsol": 1.72}, "initial-state_part_in_r²SCAN_eV": 3.04, "final-state_part_in_r²SCAN_eV": -1.26}], "in_r²SCAN": {"bader_charge_without_and_with_the_hole_e": [2.43, 2.34], "species'_gain_of_bader_electrons_with_the_hole": 0.53, "correction_for_the_hole's_images_already_included_eV": 2.19}}, {"line": "N 1s", "atom": "N2", "which_is": "N in HfCp(NMe2)3, bonded to 2 C and Hf, and to Si of the surface", "atoms_like_it_with_itself": 3, "bond_lengths_ang": {"C": [1.49, 1.5], "Hf": [2.38], "surface Si": [1.8]}, "height_over_the_clean_face's_outermost_heavy_atom_ang": 1.4, "binding_energy_eV": {"r²SCAN": 404.66, "HSE06": 404.73, "PBEsol": 404.8}, "shifts": [{"from": "the substrate's own line", "eV": {"r²SCAN": 2.02, "HSE06": 2.07, "PBEsol": 1.99}, "initial-state_part_in_r²SCAN_eV": 1.82, "final-state_part_in_r²SCAN_eV": 0.2}, {"from": "free HfCp(NMe2)3's N bonded to 2 C and Hf (the mean of 3 such atoms, at 402.88 eV in r²SCAN, which lie from 402.71 to 402.98)", "eV": {"r²SCAN": 1.78, "HSE06": 1.85, "PBEsol": 1.72}, "initial-state_part_in_r²SCAN_eV": 2.73, "final-state_part_in_r²SCAN_eV": -0.95}], "in_r²SCAN": {"bader_charge_without_and_with_the_hole_e": [-1.5, -1.32], "species'_gain_of_bader_electrons_with_the_hole": 0.22, "range_of_the_like_atoms'_initial-state_shifts_from_this_one_eV": [-0.14, 0.01], "correction_for_the_hole's_images_already_included_eV": 2.18}}, {"line": "C 1s", "atom": "C3", "which_is": "C in HfCp(NMe2)3, bonded to 3 H and N", "atoms_like_it_with_itself": 4, "bond_lengths_ang": {"H": [1.08, 1.09, 1.09], "N": [1.49]}, "height_over_the_clean_face's_outermost_heavy_atom_ang": 1.8, "binding_energy_eV": {"r²SCAN": 290.67, "HSE06": 290.69, "PBEsol": 290.62}, "shifts": [{"from": "free HfCp(NMe2)3's C bonded to 3 H and N", "eV": {"r²SCAN": -0.09, "HSE06": -0.08, "PBEsol": -0.11}, "initial-state_part_in_r²SCAN_eV": 0.99, "final-state_part_in_r²SCAN_eV": -1.08}], "in_r²SCAN": {"bader_charge_without_and_with_the_hole_e": [0.33, -0.77], "species'_gain_of_bader_electrons_with_the_hole": 0.15, "range_of_the_like_atoms'_initial-state_shifts_from_this_one_eV": [-0.21, 0.12], "correction_for_the_hole's_images_already_included_eV": 2.23}}, {"line": "C 1s", "atom": "C4", "which_is": "C in HfCp(NMe2)3, bonded to 3 H and N", "atoms_like_it_with_itself": 2, "bond_lengths_ang": {"H": [1.09, 1.09, 1.09], "N": [1.49]}, "height_over_the_clean_face's_outermost_heavy_atom_ang": 2.4, "binding_energy_eV": {"r²SCAN": 291.16, "HSE06": 291.19, "PBEsol": 291.12}, "shifts": [{"from": "free HfCp(NMe2)3's C bonded to 3 H and N", "eV": {"r²SCAN": 0.41, "HSE06": 0.43, "PBEsol": 0.39}, "initial-state_part_in_r²SCAN_eV": 1.48, "final-state_part_in_r²SCAN_eV": -1.07}], "in_r²SCAN": {"bader_charge_without_and_with_the_hole_e": [0.29, -0.8], "species'_gain_of_bader_electrons_with_the_hole": 0.17, "correction_for_the_hole's_images_already_included_eV": 2.27}}, {"line": "C 1s", "atom": "C5", "which_is": "C in HfCp(NMe2)3, bonded to H, 2 C and Hf", "atoms_like_it_with_itself": 1, "bond_lengths_ang": {"H": [1.1], "C": [1.47, 1.47], "Hf": [2.5]}, "height_over_the_clean_face's_outermost_heavy_atom_ang": 3.5, "binding_energy_eV": {"r²SCAN": 289.2, "HSE06": 289.24, "PBEsol": 289.35}, "shifts": [{"from": "free HfCp(NMe2)3's C bonded to H, 2 C and Hf", "eV": {"r²SCAN": -0.74, "HSE06": -0.8, "PBEsol": -0.64}, "initial-state_part_in_r²SCAN_eV": 0.32, "final-state_part_in_r²SCAN_eV": -1.06}], "in_r²SCAN": {"bader_charge_without_and_with_the_hole_e": [-0.38, -1.25], "species'_gain_of_bader_electrons_with_the_hole": 0.24, "correction_for_the_hole's_images_already_included_eV": 2.43}}, {"line": "C 1s", "atom": "C6", "which_is": "C in HfCp(NMe2)3, bonded to H and 2 C", "atoms_like_it_with_itself": 4, "bond_lengths_ang": {"H": [1.08], "C": [1.37, 1.43]}, "height_over_the_clean_face's_outermost_heavy_atom_ang": 5.2, "binding_energy_eV": {"r²SCAN": 289.08, "HSE06": 289.14, "PBEsol": 289.17}, "shifts": [{"from": "free HfCp(NMe2)3's C bonded to H, 2 C and Hf", "eV": {"r²SCAN": -0.85, "HSE06": -0.89, "PBEsol": -0.82}, "initial-state_part_in_r²SCAN_eV": 0.0, "final-state_part_in_r²SCAN_eV": -0.85}], "in_r²SCAN": {"bader_charge_without_and_with_the_hole_e": [-0.07, -1.24], "species'_gain_of_bader_electrons_with_the_hole": 0.21, "range_of_the_like_atoms'_initial-state_shifts_from_this_one_eV": [-0.01, 0.15], "correction_for_the_hole's_images_already_included_eV": 2.54}}, {"line": "Si 2p3/2", "atom": "Si7", "which_is": "surface Si bonded to 3 N, and to N of the species", "atoms_like_it_with_itself": 3, "bond_lengths_ang": {"N": [1.69, 1.73, 1.78], "species N": [1.79]}, "height_over_the_clean_face's_outermost_heavy_atom_ang": -0.3, "binding_energy_eV": {"r²SCAN": 107.04, "HSE06": 107.08, "PBEsol": 106.94}, "shifts": [{"from": "the substrate's own line", "eV": {"r²SCAN": 0.23, "HSE06": 0.26, "PBEsol": 0.22}, "initial-state_part_in_r²SCAN_eV": 0.3, "final-state_part_in_r²SCAN_eV": -0.07}], "in_r²SCAN": {"bader_charge_without_and_with_the_hole_e": [3.05, 2.94], "range_of_the_like_atoms'_initial-state_shifts_from_this_one_eV": [0.0, 0.08], "correction_for_the_hole's_images_already_included_eV": 2.05}}, {"line": "N 1s", "atom": "N8", "which_is": "surface N bonded to 2 Si, and to Hf of the species", "atoms_like_it_with_itself": 3, "bond_lengths_ang": {"Si": [1.69, 1.73], "species Hf": [2.29]}, "height_over_the_clean_face's_outermost_heavy_atom_ang": -0.3, "binding_energy_eV": {"r²SCAN": 402.01, "HSE06": 402.05, "PBEsol": 402.24}, "shifts": [{"from": "the substrate's own line", "eV": {"r²SCAN": -0.62, "HSE06": -0.61, "PBEsol": -0.58}, "initial-state_part_in_r²SCAN_eV": -0.33, "final-state_part_in_r²SCAN_eV": -0.29}], "in_r²SCAN": {"bader_charge_without_and_with_the_hole_e": [-2.14, -1.63], "range_of_the_like_atoms'_initial-state_shifts_from_this_one_eV": [-0.18, 0.03], "correction_for_the_hole's_images_already_included_eV": 2.06}}], "agreement_of_the_functionals": {"shifts_whose_sign_they_agree_on": 8, "shifts_whose_sign_they_disagree_on": 0, "other_shifts_within_0.1_eV_of_zero_in_one_or_more": 1, "their_mean_span": "0.08 eV, or 9% of the shifts' mean size"}, "clean_face's_top_atoms'_binding_energies_in_r²SCAN_eV": ["N bonded to 3 Si, 0.0 Å deep: 404.16", "Si bonded to 3 N, 0.5 Å deep: 107.24", "N bonded to 2 Si, 0.2 Å deep: 401.74", "Si bonded to 4 N, 1.6 Å deep: 106.64", "N bonded to 3 Si, 1.7 Å deep: 402.12", "N bonded to 3 Si, 1.7 Å deep: 402.98"], "structure": {"about": "In Å, with z along the outward normal. The atoms with lines are numbered, and the rest of the species and the slab's nearest atoms follow.", "cell_ang": [[13.158, 0.0, 0.0], [-6.579, 11.395, 0.0], [0.0, 0.0, 24.0]], "atoms": ["Hf1 0.00 0.00 0.00", "N2 0.42 -2.31 0.37", "C3 -0.75 -3.14 0.77", "C4 1.80 2.48 1.38", "C5 0.06 0.05 2.50", "C6 -1.18 0.94 4.25", "Si7 -2.63 0.20 -1.25", "N8 -1.56 -1.11 -1.26", "C -0.51 -1.02 3.34", "C -1.26 -0.48 4.34", "C -0.37 1.27 3.20", "H -0.36 -2.08 3.22", "H -1.82 -1.04 5.08", "H -1.68 1.65 4.91", "H -0.11 2.28 2.95", "H 1.15 -0.04 2.34", "C 1.53 -2.54 1.35", "H 1.26 -2.19 2.33", "H 1.78 -3.60 1.40", "H 2.42 -1.99 1.03", "H -0.40 -4.13 1.10", "H -1.42 -3.29 -0.06", "H -1.28 -2.65 1.59", "N 1.96 1.41 0.35", "C 3.22 0.72 0.73", "H 1.81 2.02 2.36", "H 2.62 3.19 1.31", "H 0.86 3.01 1.24", "H 4.01 1.45 0.87", "H 3.06 0.19 1.67", "H 3.54 0.02 -0.03", "C -2.87 0.06 1.37", "N -2.15 0.86 0.34", "C -2.29 2.29 0.73", "H -3.93 0.33 1.38", "H -2.45 0.28 2.35", "H -2.78 -1.01 1.17", "H -3.34 2.52 0.92", "H -1.73 2.44 1.65", "H -1.93 2.95 -0.04", "Si -1.41 -2.17 -2.63", "N -2.29 1.06 -2.71", "N -4.39 -0.06 -1.08", "Si 1.59 2.15 -1.24", "Si 1.19 -2.42 -1.25", "N -0.09 1.90 -1.26", "N 1.79 -0.85 -1.29", "N 4.69 2.43 -1.25", "N -4.42 2.77 -1.25", "N 2.23 3.81 -1.08", "N 2.28 -3.83 -1.08", "N -0.15 -5.28 -1.24", "N -2.09 3.73 -2.57", "N -2.15 -3.76 -2.58", "N 4.37 -0.05 -2.59", "N 0.27 -2.59 -2.71", "Si 2.63 -0.21 -2.64", "Si -1.08 2.31 -2.62", "Si -5.20 1.40 -1.51", "N -1.88 -1.38 -4.13", "Si -2.63 0.19 -4.16", "N 2.16 1.46 -2.72", "Si -5.25 -1.47 -1.50", "Si 3.90 3.80 -1.51"]}, "run_times": ["the ground state of a slab in VASP, in PBEsol and then r²SCAN and then HSE06, with its answer to a field (161 atoms): 2,956 s on 16 vCPUs (AMD EPYC).", "a core hole of a slab in VASP, in PBEsol and then r²SCAN and then HSE06, 8 runs (161 atoms): 780 to 1,686 s each on 16 vCPUs (AMD EPYC, Intel Xeon)."]}